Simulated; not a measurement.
{"step": "Si3H8* → SiH3SiH2* + SiH3*", "covered_by": "O*, 16 in the cell, or 12.9 a nm²", "face": "tetragonal WSi₂(112)", "about": "Part of a network of reactions for the thermal atomic layer deposition of WSi2 on itself. The slab was cut from the crystal at rev-vdW-DF2's lattice (a = 3.226, c = 7.858 Å), and is 8.4 Å thick, with its lowest 57% of atoms held and Si outermost. In rev-vdW-DF2 it had the lowest surface energy of 19 endings of 9 low-index faces that aren't polar, each in its smallest cell, at chemical potentials midway between those of the film's equilibria with its two neighbouring solids. In rev-vdW-DF2's tests of this slab with Cl, CO and an adatom, a finer k-mesh than the energies' moved an energy of adsorption by up to 0.005 eV (0.3%), a wider cell (where the site was the same) by 0.04 eV (2.4%), and more held layers by 0.09 eV (5.5%), where the percentages are of those energies' mean size. Its outer atoms shift off their symmetric places, in patterns that lie within 0.02 eV a cell of one another. The film is taken to be this form of the crystal, though it may grow in another, or be amorphous.", "method": "Plane-wave PAW DFT in our DFT code. rev-vdW-DF2 made the structures and vibrations, from starts that learned potentials proposed, and r²SCAN+rVV10, optB88-vdW and RPBE are single points on those structures. optB88-vdW is close kin to rev-vdW-DF2, so their agreement shows little. RPBE has no dispersion, so it binds large fragments too weakly, to the slab and to each other. A star marks what is adsorbed. Energies are electronic, with no zero-point energy unless they say so. PET-MAD ran with D3 dispersion. The slab is W24Si60, with its lowest 48 atoms held, in a cell of 1.24 nm² by 27.5 Å, with a dipole correction. Its k-mesh is 2×2 shifted for structures and 3×3 for energies, which are extrapolated from a Gaussian smearing of 0.2 eV. Each energy had a search for lower electronic states. rev-vdW-DF2's also tested for a magnet, and the other methods have spin only where it found one. In a bond or a structure the slab's atoms are marked (s) and the layer's (l), and z is from the slab's highest atom under the layer alone. Atoms count as bonded within 1.22 times the sum of their covalent radii plus 0.1 Å, and hollows of different stacking aren't told apart. Wavenumbers are with the slab held still, so by the reduced mass the stretch of a bond to one of its atoms is too low, by up to about half where that atom is much the lighter. The layer is held still too, so the stretch of a heavy atom's bond to one of its light atoms can be several times too low. The layer's copies are spectators, and whatever the equation names is added to them. Every structure has that same count, which stay whole on the slab but are arranged anew, and its energy is taken against the layer alone, as its own search arranged it, which needn't be the lowest way. What is added can squeeze the spectators into the rest of a small cell, which can cost more than on a wide face at this coverage. Only a metal atom that is added, bare or in a complex, may bond to spectators, and not if one of its ligands is their like. Any other bond to one counts as another species, and so as another step. Whether such a layer would form, or last at a process's temperature, isn't tested here. Each reactant and product is at its lowest found, in a cell of its own with the whole layer. But Si3H8* was sought by landing the free molecule, so a lower form may lie behind a barrier. A path may pass through such a form, and the values still count from the given one.", "the_layer_alone_in_rev-vdW-DF2": {"copies_by_their_bonds": {"O to 2 Si": 12, "O to 2 Si and 1 W": 3, "O to 1 Si and 1 W": 1}, "copies_under_a_slab_atom": 3, "it_rebuilds_the_face": "It moves atoms of the slab by up to about 1.7 Å."}, "search": "The learned potential PET-MAD began 18 scans and 40 guesses with the bonds half made, tried tops in 160 further arrangements of the spectators, and refined the lowest. DFT tried 2 of its lowest paths, and a lower one may exist. Moves between sites, of the spectators too, are taken to be faster than the step.", "known_errors": ["Against 15 barriers of small molecules on Ru, Rh, Ir and NiAl, derived from measurements (three are those of functionals that match molecular beams, one of them RPBE), the mean absolute error was 0.41 eV (46% of the mean size) in rev-vdW-DF2, 0.50 (55%) in r²SCAN+rVV10, 0.35 (39%) in optB88-vdW and 0.16 (18%) in RPBE. On average rev-vdW-DF2 put the 7 from the gas 0.56 eV (77%) too low, the 5 splittings on the surface 0.29 eV (31%) too low and the 3 recombinations 0.28 eV (22%) too high. In rev-vdW-DF2, 29 differences between them of over 0.2 eV (0.87 on average) were 58% off, and 86% had the right sign. So rev-vdW-DF2 missed our pass mark (0.2 eV and 25%, with differences under 50% off and 85% right in sign). RPBE met it. Trends between faces are barely tested. No measured case had a halogen, a precursor or a large ligand, or was on Mo or a silicide.", "That check is of clean faces. Among spectators only two values were checked, water's binding among O on Ru and CO's barrier to burning among O on Rh (with 0.44 of a layer, against the measured 0.5), and the mean absolute error was 0.18 eV (20% of the mean size) in rev-vdW-DF2, 0.33 (37%) in r²SCAN+rVV10, 0.18 (21%) in optB88-vdW and 0.27 (30%) in RPBE. These are too few for a pass.", "A lower arrangement may exist. A fragment that is no step's reactant has seldom had such a start.", "Of 161 random states and tops on covered faces, a search twice as long from another seed found one lower by over 0.1 eV for 29 (18%), by 1.12 eV at most, and only a higher one for 25. It found one for 1 of the 2 that had none.", "In 14 random cases with no spin in the narrower cells, VASP's r²SCAN+rVV10 gave the saddles' heights over their two ends within 0.008 eV of this program's on average (1.0% of their mean size), and 0.04 eV at worst."], "outcome": "On the lowest proposed path DFT found no saddle, and its products relaxed straight back to the reactants. The path may rise further, so the barrier is a lower bound for it. The top is no stationary point: DFT relaxed it with its reacting coordinates held where PET-MAD's path was highest, and with springs on any other bond within the adsorbate that was about to part.", "top_above_the_reactants_eV": {"covered": {"rev-vdW-DF2": 3.03, "r²SCAN+rVV10": 2.95, "optB88-vdW": 3.3, "RPBE": 2.75, "range": "0.55 eV, 18% of their mean size (0.35 eV without RPBE)"}, "clean": {"rev-vdW-DF2": 0.51, "r²SCAN+rVV10": 0.44, "optB88-vdW": 0.62, "RPBE": 0.73}}, "top_above_the_free_molecule_eV": {"covered": {"rev-vdW-DF2": 2.27, "r²SCAN+rVV10": 2.17, "optB88-vdW": 2.36, "RPBE": 3.15, "range": "0.98 eV, 39% of their mean size (0.19 eV without RPBE)", "signs": "agree"}, "clean": {"rev-vdW-DF2": -0.04, "r²SCAN+rVV10": -0.08, "optB88-vdW": -0.02, "RPBE": 1.01}}, "top_above_the_products_eV": {"covered": {"rev-vdW-DF2": 2.91, "r²SCAN+rVV10": 2.78, "optB88-vdW": 3.32, "RPBE": 2.38, "range": "0.94 eV, 33% of their mean size (0.54 eV without RPBE)"}, "clean": {"rev-vdW-DF2": 1.91, "r²SCAN+rVV10": 2.02, "optB88-vdW": 1.99, "RPBE": 2.17}}, "reaction_energy_eV": {"covered": {"rev-vdW-DF2": 0.12, "r²SCAN+rVV10": 0.17, "optB88-vdW": -0.02, "RPBE": 0.38, "range": "0.40 eV, 232% of their mean size (0.19 eV without RPBE)", "signs": "too near zero to tell"}, "clean": {"rev-vdW-DF2": -1.4, "r²SCAN+rVV10": -1.58, "optB88-vdW": -1.38, "RPBE": -1.44}}, "rates": {"about": "By transition-state theory, at kT/h over the highest in free energy of the top and the two sides, with no tunnelling, diffusion or count of equivalent paths. Where two fragments meet, a constant is per site, and is to be multiplied by both coverages. The adsorbate's atoms vibrate harmonically on a rigid slab, with imaginary modes and those under 50 cm⁻¹ raised to that, which understates the entropy of what is loosely bound. They leave out the layer's own vibrations and the entropy of its arrangements.", "°C": [200, 300, 400], "forward": {"rev-vdW-DF2_zero_point_change_to_the_top_eV": -0.07, "rev-vdW-DF2_prefactor_over_the_top_at_300_°C_per_s": "2.5e+12", "log10_rate_constant_per_s": {"rev-vdW-DF2": [-19.2, -13.7, -9.7], "r²SCAN+rVV10": [-18.3, -12.9, -9.1], "optB88-vdW": [-22.1, -16.0, -11.7], "RPBE": [-16.3, -11.2, -7.7], "range": [5.8, 4.8, 4.0], "range_without_RPBE": [3.8, 3.1, 2.6]}}, "backward": {"rev-vdW-DF2_zero_point_change_to_the_top_eV": -0.07, "rev-vdW-DF2_prefactor_over_the_top_at_300_°C_per_s": "2.4e+13", "log10_rate_constant_per_s": {"rev-vdW-DF2": [-17.0, -11.6, -7.8], "r²SCAN+rVV10": [-15.6, -10.5, -6.9], "optB88-vdW": [-21.3, -15.2, -10.9], "RPBE": [-11.3, -6.9, -3.8], "range": [10.0, 8.3, 7.1], "range_without_RPBE": [5.7, 4.7, 4.0]}}, "from_the_gas": {"about": "Of an ideal gas that is trapped at every collision, and then either leaves or takes this step, on 15 sites a nm². It assumes a free way to where the path begins, which may be a ready hole in the layer, so the real chance may be orders of magnitude lower.", "collisions_per_site_and_s_at_10_Pa": [8400.0, 7600.0, 7000.0], "log10_chance_per_collision_if_the_way_in_is_free": {"rev-vdW-DF2": [-29.4, -25.1, -22.1], "r²SCAN+rVV10": [-28.4, -24.3, -21.4], "optB88-vdW": [-30.4, -25.9, -22.7], "RPBE": [-38.9, -32.9, -28.7], "range": [10.5, 8.6, 7.3], "range_without_RPBE": [2.0, 1.6, 1.3]}}}, "in_rev-vdW-DF2": {"apart": {"Si3H8*": "no bond to the slab", "SiH3SiH2*": "Si to 1 Si", "SiH3*": "Si to 1 Si"}, "along_the_path": {"before": {"eV_against_the_top_on_the_structures_mesh": -0.79, "parting_Si5–Si8_Å": 3.22, "bonded": "Si to 1 Si (×2); H to 1 Si"}, "top": {"eV_against_the_top_on_the_structures_mesh": 0.0, "parting_Si5–Si8_Å": 2.61, "bonded": "Si to 1 Si; H to 1 Si"}}, "at_the_top": {"bonds_to_the_slab_Å": {"Si5–Si(s)": [2.5], "H10–Si(s)": [1.68]}, "own_bonds_Å": {"Si1–H2": 1.49, "Si1–H3": 1.49, "Si1–H4": 1.49, "Si1–Si5": 2.42, "Si5–H6": 1.51, "Si5–H7": 1.49, "Si5–Si8": 2.61, "Si8–H9": 1.5, "Si8–H10": 1.66, "Si8–H11": 1.5}, "bader_charge_e": 0.06, "bader_charges_e": {"Si1": 2.0, "Si5": 1.24, "Si8": 1.71}, "work_function_eV": {"the_layer_alone": 5.9, "with_it": 5.5}, "wavenumbers_cm-1": "80i 43 62 102 111 158 170 192 196 307 332 366 437 461 513 577 617 657 677 819 826 834 870 905 920 1481 2037 2105 2143 2150 2167 2172 2187", "to_the_nearest_spectators_Å": ["H6–O(l) 2.48", "H10–O(l) 2.64", "H10–O(l) 2.66"], "structure_Å": "Si1 0.00 0.00 4.04; H2 0.69 1.30 3.81; H3 -1.22 0.18 4.89; H4 0.91 -0.98 4.69; Si5 -1.03 -0.58 1.93; H6 -1.87 0.67 2.08; H7 -1.90 -1.78 2.05; Si8 1.29 -1.75 1.75; H9 0.97 -2.86 2.70; H10 2.31 -2.57 0.73; H11 2.27 -0.81 2.39; Si(s) -0.82 -0.07 -0.51; Si(s) 3.43 -3.43 -0.19; O(l) -1.66 2.84 0.88; O(l) 2.71 -4.91 -0.43; O(l) 4.79 -3.54 0.75"}}, "notes": ["In RPBE the reactant lies above the free molecule at this structure, so barriers and rates from that state mean little there."], "doubts": ["Some of these results are doubtful; see the notes after them."], "notes_on_the_results": {"doubts": ["Si3H8*, with the layer, moves an atom of the slab by about 1.68 Å, so it doesn't simply lie on the face as that was cut.", "On PET-MAD 12 of 112 starts of Si3H8* broke up, so it may split where it reaches the slab, as most of those starts put it in a ready hole in the layer. Its state is only the lowest that stayed whole.", "SiH3SiH2*, with the layer, moves an atom of the slab by about 1.7 Å, so it doesn't simply lie on the face as that was cut.", "SiH3*, with the layer, moves an atom of the slab by about 1.69 Å, so it doesn't simply lie on the face as that was cut.", "In rev-vdW-DF2 2 of 3 starts of SiH3* on the clean face didn't stay as they were. The lowest of those became SiH2* + H*, 0.44 eV below the given state, which may be short-lived.", "The top, with the layer, moves an atom of the slab by about 2.08 Å, so it doesn't simply lie on the face as that was cut."]}, "run_times": ["a search for a fragment's layers with the learned potential PET-MAD (113 atoms): 4,256 s on 16 vCPUs (AMD EPYC).", "anneals by molecular dynamics, and relaxations with a learned potential, and not DFT (100 atoms): 118 s on one shared H100.", "relaxations with a learned potential, and not DFT (100 atoms): 2 s on one shared H100.", "rev-vdW-DF2 relaxation of a slab in our DFT code, 3 runs (100 atoms): 112 to 137 s each on 16 vCPUs (AMD EPYC, Intel Xeon).", "rev-vdW-DF2 single point on a slab in our DFT code, with a search for lower electronic states, 4 runs (100 to 111 atoms): 39 to 299 s each on 16 vCPUs (AMD EPYC, Intel Xeon).", "a search for a fragment's poses with the learned potential PET-MAD (95 atoms): 637 s on 16 vCPUs (AMD EPYC).", "a search for a step's saddles with the learned potential PET-MAD, 2 runs (95 to 111 atoms): 2,013 to 3,210 s each on 16 vCPUs (AMD EPYC).", "a search for a fragment's poses among spectators with the learned potential PET-MAD (111 atoms): 1,032 s on 16 vCPUs (AMD EPYC).", "rev-vdW-DF2 search for a saddle and its ends in our DFT code, with the learned potential PET-MAD choosing the steps (111 atoms): 1,958 s on 16 vCPUs (Intel Xeon).", "r²SCAN+rVV10 single point on a slab in our DFT code, with a search for lower electronic states, 2 runs (100 to 111 atoms): 160 to 275 s each on 16 vCPUs (AMD EPYC, Intel Xeon).", "optB88-vdW single point on a slab in our DFT code, with a search for lower electronic states, 2 runs (100 to 111 atoms): 50 to 103 s each on 16 vCPUs (AMD EPYC, Intel Xeon).", "RPBE single point on a slab in our DFT code, with a search for lower electronic states, 2 runs (100 to 111 atoms): 34 to 95 s each on 16 vCPUs (AMD EPYC, Intel Xeon).", "rev-vdW-DF2 force constants of an adsorbate by finite differences in our DFT code, 2 runs (111 atoms): 345 to 658 s each on 16 vCPUs (AMD EPYC, Intel Xeon)."]}